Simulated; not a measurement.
{"formula": "ScMgGa3", "space_group": "Cmcm", "property": "relaxed structure and formation energy", "method": {"name": "r²SCAN", "program": "dft", "known_error": "On alloys and other crystals with few anions or none in our tests, it missed measured formation enthalpies by 0.05 eV per atom and volumes by 1.5% on average. Its competing phases and elements may have used any of our builds. Put on one zero, their energies agreed within 0.13 meV per atom in nine of ten, but about one magnetic run in fifty ended in another state."}, "notes": ["The hull is built from a list of measured and predicted phases of these elements, in the same method. Most of those were relaxed by a learned potential and then loosely by DFT, which in a few left the potential's cell as it was.", "In our tests the cohesive energies of 22 transition metals missed by 0.4 eV per atom on average, and a compound carries its elements' errors in proportion.", "The states at the Fermi level are averaged over about 0.1 eV.", "A label such as Ga1 counts that element's sites, in the structure's order.", "The formation energy is relative to hcp Sc (ferromagnetic in r²SCAN, unlike the real metal; the moments lower that metal by about 40 meV per Sc atom), hcp Mg and α-Ga.", "Our list of phases has no other structure of this formula, so none was compared."], "structure": {"cell": {"a": 3.36, "b": 25.492, "c": 4.21}, "sites": [["Sc", "4c", 0, 0.0733, 0.25], ["Mg", "4c", 0, 0.7864, 0.25], ["Ga", "4c", 0, 0.3781, 0.25], ["Ga", "4c", 0, 0.4755, 0.25], ["Ga", "4c", 0, 0.6772, 0.25]], "relaxed_in": "r²SCAN", "before_relaxation": {"source": "a calculated one from the Alexandria database", "space_group": "Cmcm", "cell": {"a": 3.247, "b": 26.245, "c": 4.317}, "sites": [["Sc", "4c", 0, 0.074, 0.25], ["Mg", "4c", 0, 0.7846, 0.25], ["Ga", "4c", 0, 0.3787, 0.25], ["Ga", "4c", 0, 0.4757, 0.25], ["Ga", "4c", 0, 0.6767, 0.25]]}}, "values": {"formation_energy_eV_per_atom": -0.417, "energy_above_hull_meV_per_atom": 27, "cohesive_energy_eV_per_atom": 3.27, "band_gap_eV": 0.0, "states_at_fermi_level_per_eV_per_atom": 0.26, "unenhanced_sommerfeld_coefficient_mJ_per_K2_per_mol_of_atoms": 0.6, "density_g_per_cm3": 5.13, "volume_Å3_per_atom": 18.03, "magnetic_order": "none", "dimensions_of_bonding": 3, "is_polar": false, "nearest_neighbours_Å": {"Ga–Ga": 2.45, "Mg–Ga": 2.78, "Sc–Ga": 2.96}, "neighbours": {"Sc": "12 Ga at 2.96 to 3.14 Å and 2 Sc at 3.36 Å", "Mg": "7 Ga (1 at 2.78, 4 at 2.85 and 2 at 2.88 Å) and 6 Mg (4 at 3.27 and 2 at 3.36 Å)", "Ga1": "3 Ga (1 at 2.48 and 2 at 2.53 Å), 2 Mg at 2.88 Å and 4 Sc at 2.96 Å", "Ga2": "3 Ga (2 at 2.45 and 1 at 2.48 Å) and 6 Sc (4 at 2.97 and 2 at 3.01 Å)", "Ga3": "2 Ga at 2.53 Å, 5 Mg (1 at 2.78 and 4 at 2.85 Å) and 2 Sc at 3.14 Å"}, "lowest_mixture_of_other_formulas": [{"formula": "ScGa2", "space_group": "Imma", "share_of_atoms": 0.6, "formation_energy_eV_per_atom": -0.624, "structure_is_from": "the Materials Project"}, {"formula": "MgGa", "space_group": "Cmcm", "share_of_atoms": 0.4, "formation_energy_eV_per_atom": -0.173, "structure_is_by_analogy": true}], "energy_above_that_mixture_meV_per_atom": 27}, "notes_on_the_results": {"notes": ["DFT reaches this structure both by itself and after a learned potential has taken the relaxation's first steps. No distortion of lower symmetry was looked for, except any that an order of spins or orbitals brings, so the crystal may be unstable against one.", "No lower state came from starting with parallel or opposed spins."]}, "run_times": {"relaxation_and_ground_state": ["The learned potential PET-MAD, first guess at the structure, which DFT may not use (10 atoms): 11 s on 4 vCPUs (AMD EPYC).", "r²SCAN single point, 5 runs (10 atoms): from 12 s (384 k-points, light settings) to 20 s (540 k-points) on 4 vCPUs (AMD EPYC), summing to 73 s.", "r²SCAN single point, 7 runs (spin-polarised, light settings): from 9 s (10 atoms, 336 k-points) to 28 s (20 atoms, 192 k-points) on 16 vCPUs, summing to 2.0 min.", "r²SCAN relaxation (10 atoms, 405 k-points, 5 steps): 14 s on 16 vCPUs (AMD EPYC).", "r²SCAN relaxation (10 atoms, 100 k-points, 5 steps): 14 s on 4 vCPUs (AMD EPYC).", "r²SCAN single point with band energies (10 atoms, 384 k-points, bands at 239 k-points): 9 s on 16 vCPUs (AMD EPYC).", "Together these used 44 vCPU-minutes."]}}